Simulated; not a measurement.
{"material": "rock-salt MgO with 2 Zn for Mg in 16 formula units, with its cations in a quasi-random order, stress-free", "wanted": "its energy against competing phases", "series": ["rock-salt MgO with 2 M for Mg in 16 formula units, with its cations in a quasi-random order, stress-free: M changes", "rock-salt MgO with n times 1 Zn for Mg, with its cations in a quasi-random order, stress-free: the share changes", "rock-salt MO with 2 Zn for M in 16 formula units, with its cations in a quasi-random order, stress-free: M changes"], "method": "Plane-wave PAW DFT in VASP 6.6.1 (a patched build, r10), at 0 K and without spin, in a neutral periodic cell, Mg₁₄Zn₂O₁₆. It has a cutoff of 600 eV, mostly the GW potentials, a correction for Pulay stress, and 16 k-points, moved a quarter of a step off Γ. Its cations' order is the one in that cell whose pair correlations are nearest to a random alloy's. The learned potential PET-MAD searched for distortions from 34 shaken starts, and PBEsol relaxed its lowest minimum. Each functional relaxed the atoms and the lattice itself, and went on downhill wherever a vibration at Γ was unstable, alone or with a strain, whose stiffness was taken from the learned potential. So only distortions with this cell's period were tried. Each other phase has its own search and relaxations, in a cell and on a k-mesh of its own. The wurtzite cell had no test of its vibrations in DFT. HSE06's energies are for the r²SCAN+rVV10 structures, as PBEsol's on a fine k-mesh plus the hybrid's change from it on a coarse one.", "definitions": "A formula unit is that of the undoped host, MgO, with its share of any added or missing atoms. Energies have no zero-point or thermal part, and no surfaces. A cell's framework is the bonds of the cations on Mg's sites, up to 1.3 times each one's mean length. The cell counts as its phase while it keeps most of the ideal framework's bonds, gains few others, and keeps roughly its shape, so it may be tilted, distorted, or rebuilt around a dopant. Coordinations are Hoppe's effective ones. Wurtzite includes its flattened form, in which each atom has five bonds. Other compounds of these elements, which weren't tried, may lie lower.", "known_errors": ["Against measurements, where the first method is judged by marks that were set beforehand.", "Whether (Be,Mg)O films grow as rock salt or as wurtzite, in r²SCAN+rVV10, PBEsol, the LDA and HSE06: it's right in 2, 2, 2 and 2 of 2 (mark 100%). That passes.", "No energy of splitting has a check against measurements.", "In four cases, finer k-meshes moved these energies by up to 1.5 meV per formula unit (6% of that difference), and HSE06's by up to 4 meV (1% of that one).", "A doped cell is one arrangement, and not an average over them. So the arrangement, and the cell's shape, can decide the sign of a change, and of a trend with the share.", "The learned potential slightly favours polar forms. Of the first 135 cells that were searched again from another seed, two ended lower, by 1 and 4 meV per formula unit. "], "a_formula_unit_could_split_into": {"rock-salt MgO": 0.875, "wurtzite ZnO": 0.125}, "the wurtzite phase's energy over the rock-salt one's, in meV per formula unit": {"r²SCAN+rVV10": 133.1, "PBEsol": 107.0, "LDA": 134.6, "HSE06": 76.0, "methods_agree_on_the_sign": "yes"}, "its energy over the compounds into which it could split, in meV per formula unit": {"r²SCAN+rVV10": 16.8, "PBEsol": 22.9, "LDA": 21.8, "HSE06": 30.6, "methods_agree_on_the_sign": "yes"}, "changes": {"from": "rock-salt MgO, stress-free", "the wurtzite phase's energy over the rock-salt one's, in meV per formula unit": {"r²SCAN+rVV10": -22.2, "PBEsol": -25.8, "LDA": -27.7, "HSE06": -26.7, "methods_agree_on_the_sign": "yes"}}, "each_phase_in_r²SCAN+rVV10": {"rock-salt": {"space_group": "Fmmm", "a_b_c_A": [4.196, 4.197, 4.197], "volume_per_formula_unit_A3": 18.47, "mean_bond_A_and_coordination": {"Zn": [2.124, 6.0], "Mg": [2.094, 6.0]}, "framework's_bonds": {"ideal": 96, "lost": 0, "new": 0}, "largest_shift_from_an_ideal_site_A": 0.03, "HSE06_gap_eV": 5.89}, "wurtzite": {"space_group": "P2/m", "a_b_c_A": [3.469, 3.47, 4.191], "volume_per_formula_unit_A3": 21.85, "mean_bond_A_and_coordination": {"Mg": [2.031, 4.9], "Zn": [2.054, 4.9]}, "framework's_bonds": {"ideal": 64, "lost": 0, "new": 16}, "largest_shift_from_an_ideal_site_A": 0.48, "HSE06_gap_eV": 4.68}, "rock-salt MgO": {"space_group": "Fm-3m", "a_b_c_A": [4.187, 4.187, 4.187], "volume_per_formula_unit_A3": 18.35, "mean_bond_A_and_coordination": {"Mg": [2.093, 6.0]}, "framework's_bonds": {"ideal": 48, "lost": 0, "new": 0}, "largest_shift_from_an_ideal_site_A": 0.0, "HSE06_gap_eV": 6.66}, "wurtzite ZnO": {"space_group": "P6_3mc", "a_b_c_A": [3.227, 3.229, 5.207], "volume_per_formula_unit_A3": 23.5, "mean_bond_A_and_coordination": {"Zn": [1.969, 4.0]}, "framework's_bonds": {"ideal": 16, "lost": 0, "new": 0}, "largest_shift_from_an_ideal_site_A": 0.03, "HSE06_gap_eV": 2.57}}, "run_times": ["a search with the learned potential PET-MAD, 4 runs (8 to 32 atoms): 26 to 75 s each on 16 vCPUs (AMD EPYC).", "PBEsol relaxation in VASP, 4 runs (32 atoms): 48 to 112 s each on 32 vCPUs (AMD EPYC).", "PBEsol forces on displaced atoms in VASP, 3 runs (32 atoms): 345 to 547 s each on 32 vCPUs (AMD EPYC, Intel Xeon).", "r²SCAN+rVV10 relaxation in VASP, 2 runs (32 atoms): 423 to 947 s each on 32 vCPUs (AMD EPYC).", "PBEsol permittivity and Born charges by perturbation theory in VASP, 2 runs (32 atoms): 538 to 616 s each on 32 vCPUs (AMD EPYC, Intel Xeon).", "r²SCAN+rVV10 forces on displaced atoms in VASP, 3 runs (32 atoms): 252 to 605 s each on 32 vCPUs (AMD EPYC, Intel Xeon).", "r²SCAN+rVV10 forces on a crystal that slides across the grid in VASP (32 atoms): 363 s on 16 vCPUs (AMD EPYC).", "r²SCAN+rVV10 relaxation under constant forces in VASP (32 atoms): 601 s on 32 vCPUs (AMD EPYC).", "r²SCAN+rVV10 levels on a fine mesh in VASP (32 atoms): 206 s on 32 vCPUs (AMD EPYC).", "PBEsol relaxation under constant forces in VASP (32 atoms): 150 s on 32 vCPUs (AMD EPYC).", "PBEsol levels on a fine mesh in VASP, 3 runs (32 atoms): 109 to 173 s each on 32 vCPUs (AMD EPYC, Intel Xeon).", "LDA relaxation in VASP, 2 runs (32 atoms): 45 to 134 s each on 32 vCPUs (AMD EPYC, Intel Xeon).", "LDA forces on displaced atoms in VASP, 3 runs (32 atoms): 100 to 245 s each on 32 vCPUs (Intel Xeon).", "LDA permittivity and Born charges by perturbation theory in VASP (32 atoms): 429 s on 32 vCPUs (Intel Xeon).", "LDA relaxation under constant forces in VASP (32 atoms): 94 s on 32 vCPUs (AMD EPYC).", "LDA levels on a fine mesh in VASP (32 atoms): 122 s on 32 vCPUs (AMD EPYC).", "HSE06 single point in VASP, 4 runs (8 to 32 atoms): 93 to 884 s each on 32 vCPUs (AMD EPYC, Intel Xeon).", "dielectric-dependent hybrid single point in VASP (32 atoms): 736 s on 32 vCPUs (AMD EPYC).", "PBEsol relaxation in VASP, 4 runs (8 to 16 atoms): 9 to 29 s each on 16 vCPUs (AMD EPYC, Intel Xeon).", "PBEsol forces on displaced atoms in VASP (16 atoms): 86 s on 16 vCPUs (AMD EPYC).", "r²SCAN+rVV10 relaxation in VASP, 2 runs (8 to 16 atoms): 81 to 439 s each on 16 vCPUs (AMD EPYC, Intel Xeon).", "PBEsol permittivity and Born charges by perturbation theory in VASP (16 atoms): 111 s on 16 vCPUs (Intel Xeon).", "r²SCAN+rVV10 forces on displaced atoms in VASP (16 atoms): 383 s on 16 vCPUs (AMD EPYC).", "LDA relaxation in VASP, 2 runs (8 to 16 atoms): 22 to 36 s each on 16 vCPUs (AMD EPYC, Intel Xeon).", "LDA forces on displaced atoms in VASP (16 atoms): 42 s on 16 vCPUs (AMD EPYC).", "PBEsol levels on a fine mesh in VASP, 2 runs (8 to 16 atoms): 38 to 85 s each on 16 vCPUs (AMD EPYC, Intel Xeon)."]}